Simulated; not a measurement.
{"material": "amorphous SiO₂/largely crystalline HfO₂ with an oxide layer of 50% Ce and 50% In", "family": "dipole layers between amorphous silica and largely crystalline hafnia", "design": {"dopant": "Ce", "codopant": "In", "share": 50}, "added_cations_1e14_per_cm2": {"Ce": 3.63, "In": 3.63}, "method": "Learned potentials made this structure. NEP89 quenched the two films, and PET-MAD relaxed them, and then, with every mass set to 25 u, melted the middle of the stack at 5000 K, held it at 3200 K for 4.5 ps, cooled it to 1400 K in 9 ps and then to 100 K, and relaxed it. r²SCAN at 500 eV (PAW, Γ point, dipole correction) then relaxed it for up to 12 steps, towards 0.12 eV/Å. Atoms tagged 0 stayed where the potentials put them, and those tagged 2 moved as one body. The undoped stacks' and crystalline oxides' values were calculated beforehand in the DFT code, with the same PAW files. A threshold shift is the vacuum step of a blank, which is the same stack with a layer of HfO₂, less this stack's.", "check_against_measurements": "This method missed its check: for six elements, differences between mean shifts were 0.32 V off, where 0.25 was allowed and predicting no change gives 0.44. That supports a large change's direction, and not its size. The other quantities are unchecked. No measured shift was compared for Ce. No measured shift was compared for In.", "limits": "There is no silicon channel, gate metal or fixed charge, and the layer was put at the interface by hand. The potentials have no explicit long-range electrostatics. PET-MAD's energies favour large dipoles more than r²SCAN's do, so it probably exaggerates differences between layers. The slab's free faces can set its gap. The melt's height is fixed by an assumed volume for each oxide, which the added thickness mostly repeats.", "note": "This is one small glass. Its step scatters from glass to glass by 0.6 to 1.2 V, depending on the layer, so only the mean of many is a prediction. A state's shares are as the DFT code divides it among the atoms, and another division would give other shares.", "zero_of_the_shifts": "The blank only adds HfO₂ to HfO₂, which should shift nothing, yet its vacuum step lies 0.26 ± 0.05 V from that of the stack with no layer, for an unknown cause. So the zero of these shifts is unsure by about that much, and those from the blank were mostly more negative than the measured ones.", "threshold_shift_of_all_cells_V": {"mean": -0.339, "standard_error": 0.061, "cells": 121, "mean_from_the_stack_with_no_layer": -0.083}, "r2SCAN": {"vacuum_step_hafnia_less_silica_eV": -1.295, "slab_gap_eV": 1.401, "highest_filled_state_shares": {"Si": 0.0, "O": 0.95, "Hf": 0.03, "Ce": 0.0, "In": 0.02}, "lowest_empty_state_shares": {"Si": 0.0, "O": 0.04, "Hf": 0.0, "Ce": 0.95, "In": 0.0}, "threshold_shift_V": 0.333, "largest_force_left_eV_per_angstrom": 0.103, "dopants": {"Ce": {"effective_coordination_number": 5.36, "oxygen_bond_angstrom": 2.244, "share_of_its_oxygens_on_Si": 0.71, "share_of_its_oxygens_on_Hf": 0.29}, "In": {"effective_coordination_number": 5.06, "oxygen_bond_angstrom": 2.156, "share_of_its_oxygens_on_Si": 0.32, "share_of_its_oxygens_on_Hf": 0.63}}, "Si_O_Si_bridges": 40, "oxygens_on_one_Si": 16, "O_O_bonds": 0}, "structure_from_the_learned_potentials": {"cell_angstrom": [10.5, 10.5, 29.0], "elements": "Si O Si O O Si Si O Si O O O O Si O Si O O O O Si O Si O O Si Si Si O O O O Si O O Si O O O Si O O O Si O Si O O O O O O O Si Si O O O O O O O Si Si Si O Si O O Si O O Hf Hf Hf Hf Hf O O O Hf Hf O Hf Hf O O O O O O Hf O O O O O O Hf Hf O Hf O O O O O O Hf O O O Hf O Hf O Hf Hf O O O O O Hf O Hf O O O O O Hf Hf O Hf Hf O O O O O O O O O O O Ce O O In O O Ce O Ce O O In In In Ce O O O O", "tags": "1111001010010000000001011110000101010010101000101011001100011111111100112221222221112211211212121111121211121212221211212212121212211221211121221111111111111111111111", "positions_angstrom": [[7.912, 5.168, 8.701], [4.218, 2.043, 12.377], [0.842, 0.948, 11.59], [8.235, 2.688, 13.909], [0.617, 8.298, 5.646], [5.634, 7.336, 8.326], [4.782, 3.51, 12.959], [6.863, 6.361, 8.776], [0.279, 5.533, 11.817], [8.092, 10.269, 7.722], [0.619, 5.64, 5.781], [4.934, 8.085, 9.6], [3.835, 1.949, 5.155], [0.667, 4.243, 6.612], [4.625, 6.351, 7.5], [8.202, 0.136, 6.128], [4.425, 3.103, 7.397], [7.179, 9.641, 5.316], [0.771, 4.534, 8.21], [8.822, 2.155, 8.356], [4.677, 1.736, 8.235], [7.98, 4.304, 10.049], [8.435, 2.931, 6.989], [2.426, 8.766, 9.379], [4.915, 3.169, 14.563], [2.7, 5.516, 13.888], [3.52, 1.516, 10.975], [1.352, 7.004, 6.242], [7.817, 1.752, 6.005], [5.42, 7.312, 5.154], [9.778, 3.491, 6.289], [10.358, 8.133, 9.711], [3.579, 0.453, 5.798], [5.946, 9.685, 11.895], [2.006, 3.444, 6.179], [3.703, 8.858, 10.352], [9.753, 10.49, 5.647], [1.272, 7.04, 7.875], [3.4, 8.102, 11.751], [5.799, 8.831, 5.72], [3.423, 6.938, 14.117], [2.869, 7.014, 5.693], [9.921, 1.551, 12.043], [7.788, 0.97, 8.77], [6.238, 1.427, 8.559], [0.658, 9.84, 6.143], [9.316, 5.979, 8.528], [2.009, 0.063, 5.589], [0.989, 5.807, 10.37], [0.725, 9.852, 7.752], [7.801, 0.687, 10.449], [8.25, 8.736, 11.127], [3.978, 0.544, 7.376], [3.627, 3.347, 6.001], [1.067, 9.574, 16.39], [0.612, 10.486, 10.304], [5.976, 8.555, 7.313], [4.214, 4.76, 5.402], [7.401, 4.099, 7.512], [2.189, 0.278, 16.227], [1.207, 2.667, 18.04], [4.093, 2.208, 9.661], [9.666, 8.029, 11.206], [0.426, 5.985, 8.844], [7.48, 10.032, 11.712], [6.16, 3.87, 12.274], [0.923, 9.303, 9.25], [9.465, 6.51, 11.713], [4.566, 9.791, 5.238], [4.319, 6.324, 5.898], [1.428, 0.384, 13.027], [10.186, 4.1, 12.118], [6.839, 4.31, 22.314], [9.426, 2.557, 23.413], [4.176, 9.56, 23.405], [0.859, 4.075, 16.622], [9.428, 9.557, 23.41], [8.279, 0.811, 23.838], [5.43, 6.058, 21.83], [2.708, 6.059, 22.025], [1.592, 4.31, 22.317], [5.418, 6.003, 19.514], [1.414, 4.281, 20.278], [0.104, 2.773, 19.753], [9.425, 6.056, 23.412], [5.47, 4.313, 23.789], [2.411, 4.817, 15.338], [6.701, 4.232, 20.16], [0.22, 7.812, 23.779], [1.754, 8.133, 16.21], [0.203, 8.633, 12.278], [1.592, 7.81, 22.309], [1.14, 0.825, 20.044], [8.278, 4.31, 23.841], [8.718, 9.832, 19.31], [0.219, 4.306, 23.786], [8.083, 10.358, 13.246], [8.912, 2.195, 18.881], [0.097, 9.366, 19.715], [7.294, 9.689, 15.111], [3.996, 1.056, 19.621], [6.841, 7.805, 22.31], [4.366, 4.209, 19.112], [2.705, 2.562, 22.029], [6.56, 0.814, 20.198], [3.288, 9.543, 18.374], [6.588, 7.877, 20.164], [0.181, 2.552, 21.831], [2.529, 0.957, 18.216], [7.96, 6.056, 22.019], [4.14, 7.579, 19.699], [5.427, 2.568, 21.829], [6.843, 0.81, 22.311], [2.705, 9.561, 22.017], [7.642, 0.709, 18.297], [5.468, 0.812, 23.778], [7.794, 8.029, 18.441], [4.942, 9.498, 19.687], [8.279, 7.803, 23.838], [5.765, 0.58, 15.21], [7.955, 2.562, 22.024], [3.029, 7.814, 23.836], [8.169, 0.986, 16.244], [4.176, 2.562, 23.415], [1.383, 7.823, 20.167], [1.59, 0.81, 22.311], [1.41, 5.755, 17.909], [3.029, 0.808, 23.836], [3.669, 2.248, 16.928], [0.178, 9.561, 21.825], [5.47, 7.81, 23.782], [7.903, 4.12, 18.185], [5.342, 2.577, 19.763], [3.028, 4.313, 23.846], [4.178, 6.06, 23.415], [0.419, 5.994, 19.648], [5.428, 9.556, 21.822], [7.164, 6.077, 18.362], [6.391, 8.134, 14.483], [6.488, 2.398, 18.123], [0.185, 6.055, 21.832], [6.244, 9.611, 18.182], [0.219, 0.805, 23.785], [7.952, 9.557, 22.028], [4.524, 6.221, 17.528], [9.641, 7.526, 19.078], [0.622, 9.994, 17.884], [8.234, 3.218, 11.799], [3.746, 10.446, 10.719], [3.567, 4.586, 12.867], [4.454, 4.262, 16.843], [8.138, 8.734, 16.632], [1.978, 1.986, 11.088], [9.957, 1.3, 14.335], [9.493, 4.582, 19.512], [1.791, 8.577, 13.605], [0.737, 2.626, 15.187], [0.055, 9.721, 15.143], [2.9, 7.442, 17.87], [6.837, 2.505, 15.443], [4.964, 8.264, 13.127], [3.685, 1.14, 14.84], [1.303, 5.967, 13.064], [6.57, 4.232, 16.506], [3.601, 9.671, 14.084], [9.437, 4.26, 16.841]]}, "structure_after_r2SCAN": {"cell_angstrom": [10.5, 10.5, 29.0], "elements": "Si O Si O O Si Si O Si O O O O Si O Si O O O O Si O Si O O Si Si Si O O O O Si O O Si O O O Si O O O Si O Si O O O O O O O Si Si O O O O O O O Si Si Si O Si O O Si O O Hf Hf Hf Hf Hf O O O Hf Hf O Hf Hf O O O O O O Hf O O O O O O Hf Hf O Hf O O O O O O Hf O O O Hf O Hf O Hf Hf O O O O O Hf O Hf O O O O O Hf Hf O Hf Hf O O O O O O O O O O O Ce O O In O O Ce O Ce O O In In In Ce O O O O", "tags": "1111001010010000000001011110000101010010101000101011001100011111111100112221222221112211211212121111121211121212221211212212121212211221211121221111111111111111111111", "positions_angstrom": [[7.924, 5.183, 8.677], [4.242, 1.981, 12.323], [0.911, 0.899, 11.538], [8.33, 2.644, 13.808], [0.617, 8.298, 5.646], [5.634, 7.336, 8.326], [4.844, 3.452, 12.84], [6.863, 6.361, 8.776], [0.322, 5.495, 11.779], [8.092, 10.269, 7.722], [0.619, 5.64, 5.781], [4.964, 8.079, 9.605], [3.835, 1.949, 5.155], [0.667, 4.243, 6.612], [4.625, 6.351, 7.5], [8.202, 0.136, 6.128], [4.425, 3.103, 7.397], [7.179, 9.641, 5.316], [0.771, 4.534, 8.21], [8.822, 2.155, 8.356], [4.677, 1.736, 8.235], [8.045, 4.342, 10.033], [8.435, 2.931, 6.989], [2.448, 8.717, 9.322], [4.965, 3.139, 14.445], [2.818, 5.467, 13.747], [3.532, 1.497, 10.92], [1.352, 7.004, 6.242], [7.817, 1.752, 6.005], [5.42, 7.312, 5.154], [9.778, 3.491, 6.289], [10.362, 8.101, 9.686], [3.579, 0.453, 5.798], [5.967, 9.714, 11.844], [2.006, 3.444, 6.179], [3.71, 8.846, 10.296], [9.753, 10.49, 5.647], [1.272, 7.04, 7.875], [3.406, 8.104, 11.697], [5.799, 8.831, 5.72], [3.546, 6.874, 13.995], [2.869, 7.014, 5.693], [9.991, 1.483, 11.999], [7.788, 0.97, 8.77], [6.238, 1.427, 8.559], [0.658, 9.84, 6.143], [9.32, 5.998, 8.477], [2.009, 0.063, 5.589], [1.014, 5.811, 10.34], [0.725, 9.852, 7.752], [7.846, 0.661, 10.422], [8.235, 8.669, 11.074], [3.978, 0.544, 7.376], [3.627, 3.347, 6.001], [1.05, 9.488, 16.171], [0.673, 10.444, 10.265], [5.976, 8.555, 7.313], [4.214, 4.76, 5.402], [7.401, 4.099, 7.512], [2.124, 0.222, 15.966], [1.267, 2.557, 17.78], [4.127, 2.242, 9.657], [9.669, 7.993, 11.181], [0.423, 5.988, 8.826], [7.514, 9.996, 11.652], [6.228, 3.747, 12.15], [0.941, 9.251, 9.217], [9.511, 6.478, 11.723], [4.566, 9.791, 5.238], [4.319, 6.324, 5.898], [1.557, 0.323, 12.937], [10.259, 4.05, 12.063], [6.904, 4.206, 22.039], [9.491, 2.453, 23.138], [4.241, 9.456, 23.13], [0.955, 3.996, 16.409], [9.493, 9.453, 23.135], [8.344, 0.707, 23.563], [5.495, 5.954, 21.554], [2.773, 5.955, 21.75], [1.657, 4.206, 22.041], [5.496, 5.914, 19.231], [1.497, 4.178, 19.999], [0.175, 2.683, 19.494], [9.49, 5.952, 23.137], [5.535, 4.209, 23.514], [2.59, 4.734, 15.19], [6.762, 4.118, 19.882], [0.284, 7.708, 23.504], [1.774, 8.063, 15.968], [0.206, 8.636, 12.224], [1.657, 7.707, 22.034], [1.225, 0.723, 19.784], [8.343, 4.206, 23.565], [8.786, 9.717, 19.093], [0.284, 4.202, 23.511], [8.159, 10.325, 13.151], [8.972, 2.111, 18.646], [0.153, 9.239, 19.484], [7.392, 9.581, 14.969], [4.065, 0.948, 19.358], [6.906, 7.701, 22.035], [4.444, 4.11, 18.801], [2.77, 2.458, 21.754], [6.626, 0.714, 19.918], [3.397, 9.451, 18.045], [6.649, 7.795, 19.888], [0.246, 2.448, 21.555], [2.574, 0.832, 17.992], [8.025, 5.952, 21.744], [4.218, 7.5, 19.426], [5.491, 2.464, 21.554], [6.907, 0.706, 22.036], [2.77, 9.457, 21.742], [7.731, 0.607, 18.095], [5.533, 0.708, 23.502], [7.894, 7.918, 18.196], [5.038, 9.402, 19.402], [8.344, 7.699, 23.563], [5.851, 0.501, 15.044], [8.02, 2.458, 21.749], [3.094, 7.71, 23.561], [8.294, 0.866, 16.048], [4.241, 2.458, 23.14], [1.477, 7.721, 19.896], [1.655, 0.706, 22.036], [1.494, 5.673, 17.637], [3.094, 0.704, 23.561], [3.742, 2.119, 16.703], [0.243, 9.457, 21.55], [5.535, 7.706, 23.506], [7.983, 4.024, 17.921], [5.406, 2.482, 19.475], [3.093, 4.209, 23.571], [4.242, 5.957, 23.14], [0.511, 5.894, 19.393], [5.493, 9.452, 21.547], [7.263, 5.978, 18.128], [6.525, 8.022, 14.302], [6.556, 2.277, 17.827], [0.25, 5.951, 21.557], [6.341, 9.508, 17.884], [0.284, 0.701, 23.509], [8.017, 9.453, 21.753], [4.62, 6.156, 17.262], [9.726, 7.419, 18.85], [0.67, 9.894, 17.673], [8.324, 3.138, 11.694], [3.754, 10.437, 10.635], [3.654, 4.547, 12.695], [4.53, 4.206, 16.537], [8.314, 8.589, 16.406], [1.998, 1.981, 11.029], [10.041, 1.278, 14.263], [9.588, 4.493, 19.233], [1.855, 8.529, 13.49], [0.942, 2.611, 14.929], [0.022, 9.626, 14.944], [2.984, 7.359, 17.592], [6.895, 2.391, 15.296], [5.036, 8.211, 13.027], [3.74, 1.059, 14.694], [1.385, 5.922, 13.0], [6.668, 4.176, 16.279], [3.702, 9.572, 14.027], [9.53, 4.108, 16.568]]}, "run_times": ["melt and quench of 2 cells with the learned potential PET-MAD, 64 runs (166 atoms): 2,064 to 6,425 s each on 4 vCPUs (AMD EPYC, Intel Xeon).", "r²SCAN relaxation, 127 runs (166 atoms): 439 to 4,465 s each on 16 vCPUs (AMD EPYC, Intel Xeon).", "HSE06 single point, 4 runs (166 atoms): 802 to 1,595 s each on 16 vCPUs (AMD EPYC, Intel Xeon).", "r²SCAN relaxation, with no result as it passed its time limit: 21,604 s on 16 vCPUs (AMD EPYC)."]}